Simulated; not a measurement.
{"formula": "AuSc6O12", "space_group": "R-3", "property": "Mössbauer parameters", "of": {"nucleus": "197Au"}, "method": {"name": "r²SCAN", "program": "dft", "known_error": "Those of linear gold(I) were 11 to 38% too small, and those of square-planar gold(III) up to 1.9 mm/s off, most of all where the measured one is near zero. These runs use the DFT code's usual PAW data, as the ground state did."}, "notes": ["The hyperfine field rests on the calculated magnetic order, leaves out its orbital and dipolar parts, which can be as large, and isn't given as a value. It has hardly been tested at this nucleus, and may be several times off.", "Spin–orbit coupling is left out, which can move the gradients at and beside Au. In our tests it moved some heavy elements' by next to nothing, and Bi's in Bi₂Se₃ by over half.", "The gradients are those of the magnetic state, whose order, uneven filling of the orbitals or slight distortion can give a site a gradient or an asymmetry that the structure's symmetry forbids.", "The remaining notes are on the crystal's structure and ground state.", "Without a U, r²SCAN can turn an insulating oxide or halide with moments into a metal.", "r²SCAN can give a metal moments that are too large, or that the real one lacks, and can choose the wrong order."], "values": {"sites": {"Au": {"isomer_shift_mm_per_s": null, "quadrupole_splitting_mm_per_s": 0.6, "Vzz_1e21_V_per_m2": 5.66, "asymmetry": 0, "Vzz_axis": "along c", "contact_hyperfine_field_T": null}}}, "structure": {"cell": {"a": 9.257, "c": 8.688}, "sites": [["Au", "3a", 0, 0, 0], ["Sc", "18f", 0.0434, 0.2557, 0.6466], ["O", "18f", 0.0317, 0.2176, 0.3966], ["O", "18f", 0.0406, 0.2046, 0.8884]], "relaxed_in": "r²SCAN", "starting_structure": "a calculated one from the Alexandria database"}, "ground_state": {"method": "r²SCAN", "program": "dft", "energy_above_hull_meV_per_atom": 91, "magnetic_order": "ferromagnetic"}, "notes_on_the_results": {"notes": ["The parameters are for atoms at rest. Velocities are for the γ ray of 77.3 keV. The splitting has the sign of eQVzz, for the ground level's tabulated quadrupole moment Q of +547 mb (Stone, IAEA, INDC(NDS)-0833, 2021).", "At Au the isomer shift comes out as +1.50 mm/s.", "At Au the calculation gives a contact hyperfine field of −4.2 T, counted as positive along the crystal's net spin moment.", "By Löwdin's projections in the DFT code, Au's d orbitals hold 8.53 electrons, and dxy + dx²−y² − (dxz + dyz)/2 − dz² is −0.17, with z along the axis of Vzz. These counts move charge from anions to cations, so they compare only between sites with like neighbours, and to about 0.03 electron. A positive imbalance makes Vzz more positive, but uneven p orbitals, which aren't counted, often outweigh it.", "The isomer shift is against a source in Pt, from the density at the nucleus by a straight line that is fitted to the measured shifts of 12 sites. It misses those by nearly a fifth of their range, so the shift isn't given as a value.", "The remaining notes are on the crystal's structure and ground state.", "The ground state's Fermi level lies about 0.2 eV below a gap of about 2.2 eV, with 1 hole between them for every 19 atoms."]}, "run_times": {"this_property": ["r²SCAN single point with electric field gradients (19 atoms, 1,024 k-points, spin-polarised): 62 s on 16 vCPUs (Intel Xeon).", "r²SCAN single point with electric field gradients on a coarser k-mesh as a check (19 atoms, 8×8×8 k-mesh, spin-polarised): 37 s on 16 vCPUs (Intel Xeon).", "r²SCAN single point (19 atoms, 8×8×8 k-mesh, spin-polarised): 49 s on 16 vCPUs (AMD EPYC).", "Together these used 39 vCPU-minutes."]}}